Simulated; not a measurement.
{"material": "amorphous Ge₂₃Se₃₉Te₃₈", "nominal_atomic_percent": {"Ge": 23.0, "Se": 39.0, "Te": 38.0}, "how_its_cells_were_made": "A learned potential (a NEP) cooled 6 melts of about 100 atoms (starting temperature 1200 K) at 0.7 K/ps, under 0.3 GPa, and another, PET-MAD, annealed them. VASP, in r²SCAN+rVV10 without spin, then relaxed each glass's atoms and volume at 0 K. The melts were cooled under a load, which was chosen to bring six trial glasses near their measured densities. So fast a quench leaves more disorder than a real glass has, and the composition may really crystallise or unmix.", "cell": "Number 4 of 6. One cell's values scatter about the glass's.", "atoms_in_the_cell": {"Ge": 23, "Se": 39, "Te": 38}, "structure": {"method": "A learned potential's quench, last relaxed in r²SCAN+rVV10 by our DFT code.", "cubic_cell_side_angstrom": 14.842, "positions_angstrom": {"Ge": [[13.76, 8.41, 2.71], [12.83, 2.7, 12.46], [11.98, 7.18, 8.48], [5.58, 13.89, 9.62], [14.58, 4.67, 3.79], [14.67, 11.37, 4.71], [12.75, 2.98, 1.17], [3.05, 3.18, 4.26], [13.12, 14.66, 14.74], [9.4, 9.94, 1.83], [8.8, 9.07, 13.06], [4.25, 13.53, 13.11], [14.04, 7.94, 5.74], [0.62, 12.26, 13.22], [9.23, 13.78, 2.87], [12.84, 14.38, 3.85], [12.09, 8.56, 14.46], [9.72, 9.51, 9.53], [11.65, 0.86, 9.44], [9.14, 12.94, 8.93], [3.94, 1.83, 7.76], [2.99, 11.21, 10.5], [1.26, 0.13, 5.28]], "Se": [[2.36, 4.29, 13.5], [9.69, 1.32, 8.08], [10.98, 0.76, 0.11], [13.96, 1.16, 5.18], [8.36, 10.86, 8.13], [7.12, 7.98, 11.82], [10.89, 1.81, 11.45], [14.48, 1.3, 13.46], [12.04, 4.29, 13.99], [12.1, 8.37, 4.42], [10.09, 10.52, 11.67], [10.11, 6.69, 7.09], [7.73, 13.73, 10.68], [1.23, 4.04, 5.53], [13.12, 12.69, 13.37], [0.25, 9.9, 6.54], [12.63, 12.42, 5.18], [2.74, 0.93, 3.62], [11.63, 10.4, 1.04], [4.58, 3.39, 6.1], [12.39, 4.41, 4.64], [0.6, 7.08, 3.93], [11.88, 9.55, 8.46], [0.21, 3.99, 1.65], [4.09, 0.07, 11.16], [10.14, 7.33, 14.0], [1.04, 12.56, 10.89], [14.04, 6.42, 7.54], [14.26, 14.16, 1.94], [0.04, 10.47, 2.51], [13.54, 7.06, 0.79], [5.98, 0.62, 7.88], [9.08, 7.86, 2.87], [3.96, 4.35, 2.49], [14.44, 3.48, 10.79], [10.74, 0.59, 3.75], [1.82, 9.22, 9.95], [9.25, 14.16, 6.9], [1.73, 12.75, 4.55]], "Te": [[2.77, 6.75, 13.34], [13.57, 2.43, 8.58], [4.45, 11.83, 8.47], [5.3, 4.81, 10.32], [7.7, 3.14, 1.81], [11.61, 6.26, 10.87], [0.89, 9.77, 13.97], [2.18, 13.75, 14.69], [6.92, 14.76, 3.63], [9.58, 13.47, 0.27], [5.78, 12.61, 2.32], [3.34, 7.35, 1.26], [7.45, 5.31, 0.24], [13.56, 9.16, 12.26], [7.72, 3.51, 10.45], [3.42, 9.73, 3.9], [3.11, 3.17, 9.8], [6.07, 10.58, 4.29], [10.99, 4.58, 2.5], [4.63, 11.0, 12.55], [7.08, 5.58, 4.74], [10.29, 4.06, 7.23], [11.65, 13.09, 9.69], [8.54, 7.16, 9.75], [7.98, 2.9, 13.14], [6.2, 14.53, 14.44], [7.64, 10.61, 14.83], [3.76, 7.73, 6.58], [7.64, 3.52, 6.53], [9.26, 11.41, 3.97], [14.3, 6.44, 11.56], [6.5, 7.72, 6.37], [6.64, 7.46, 2.06], [3.55, 10.14, 1.08], [4.88, 3.36, 13.35], [1.91, 0.26, 7.77], [4.91, 2.0, 0.94], [3.64, 7.54, 9.42]]}}, "density": {"method": "The volume that VASP's r²SCAN+rVV10 gave after the learned potential's quench.", "known_error": "It was about 4% under the measured density in 32 chalcogenide glasses and films.", "g_per_cm3": 4.88}, "thermal_conductivity": {"method": "Calculated by the harmonic theory of Allen and Feldman, in r²SCAN+rVV10 without spin, by our plane-wave PAW DFT code. That relaxed the cell's atoms again at its volume, to 0.003 eV/Å, and found its force constants by perturbation theory, at 300 eV and Γ. They were interpolated to 4×4×4 wavevectors, with the long-ranged forces of the Born charges. A mode's diffusivity sums its couplings to the others by the heat flux, and we gave that sum's delta function a Gaussian's standard deviation of 0.33 meV, which is four spacings of the lower half of the modes. The modes have Bose–Einstein statistics, and the structure is frozen at every temperature. Anharmonicity, the long free paths of sound waves, any electrons' heat and a film's interfaces are left out.", "known_error": "It usually reads low, and it failed its check on changes. For about 35 chalcogenide glasses and films at room temperature, it gave a median of about 0.75 of the measured value, and 0.6 to 1.15 for eight in ten. Most bulk selenides read about 0.7, as did Ge₂Sb₂Te₅, the best-measured film, while one laboratory's films and two Te-rich glasses mostly read high. It followed the changes among bulk Ge–Ga–Se glasses, but among like tellurides it did worse than assuming none. Other temperatures are unchecked, and many such glasses soften or crystallise below 600 K.", "at_300_k_w_per_m_k": 0.141, "along_x_y_and_z_at_300_k_w_per_m_k": [0.126, 0.167, 0.131], "by_temperature_w_per_m_k": {"100 K": 0.13, "150 K": 0.137, "200 K": 0.139, "250 K": 0.141, "300 K": 0.141, "400 K": 0.142, "500 K": 0.142, "600 K": 0.143}}, "dielectric_response": {"method": "Perturbation theory in r²SCAN+rVV10 by our DFT code, on one shifted k-point, with the ions' part from the harmonic modes at Γ. One soft mode can dominate that part in a cell.", "known_error": "These weren't checked against measurements, and defect levels in a quenched cell's gap can inflate them. In 99 chalcogenide cells the electronic constant was a median 6% above that of a method in VASP, and the static one 9%. In this cell, the program warned that the k-points may be too few for this response.", "electronic_dielectric_constant": 11.0, "static_dielectric_constant": 18.6, "mean_born_charges_e": {"Ge": 2.5, "Se": -1.42, "Te": -0.05}}, "run_times": ["r²SCAN+rVV10 relaxation, perturbation theory with a field and Allen–Feldman sums in our DFT code (100 atoms): 2,857 s on 16 vCPUs (AMD EPYC)."]}